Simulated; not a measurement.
{"formula": "Co3Al2B2", "space_group": "Cmmm", "property": "magnetic moments under pressure", "method": {"name": "r²SCAN, from cells of slightly less and more volume with the shape and atoms relaxed, at 0 K", "program": "dft", "known_error": "In our tests of r²SCAN on three strongly magnetic metals, the net moment's fall with pressure was within 12% of the measured one in two of them, but three times too small in YFe₂, and in 29 crystals whose d ln m/d ln V was 1 or more, another meta-GGA found no magnetic order in half, and typically differed by a factor of two in the rest."}, "notes": ["The remaining notes are on the crystal's structure and ground state.", "r²SCAN puts the magnetic metals Cr, Fe and Co too low in energy beside many of their compounds, so one that has been made can seem unstable, most of all where that element is among its competing phases.", "r²SCAN can give a metal moments that are too large, or that the real one lacks, and can choose the wrong order."], "values": {"log_moment_slope_with_log_volume": 1.41, "hydrostatic_bulk_modulus_GPa": 205}, "structure": {"cell": {"a": 2.96, "b": 16.533, "c": 2.763}, "sites": [["Co", "2a", 0, 0, 0], ["Co", "4i", 0, 0.1819, 0], ["Al", "4j", 0, 0.4176, 0.5], ["B", "4j", 0, 0.279, 0.5]], "relaxed_in": "r²SCAN", "starting_structure": "a calculated one, made by putting other elements into a structure from the Materials Project or the Crystallography Open Database and relaxing it with the learned potential PET-OMat"}, "ground_state": {"method": "r²SCAN", "program": "dft", "energy_above_hull_meV_per_atom": 46, "magnetic_order": "ferromagnetic"}, "notes_on_the_results": {"notes": ["With 2% less and more volume (steps of 0.02 in ln V), and the shape and atoms relaxed, in the same magnetic order, the pressure changes by +4.26 and −3.93 GPa, which is a bulk modulus of 205 GPa. Each 1% of volume changes a by 0.28%, b by 0.35% and c by 0.37%.", "The integral of the spin density's size, which is 0.40 μB per atom, changes by −2.95% when squeezed and by +2.70% when stretched, so d ln m/d ln V is 1.41. The net moment changes by −0.057 and +0.050 μB per formula unit."]}, "run_times": {"this_property": ["r²SCAN relaxation in a fixed cell, 8 runs (7 atoms, 1,248 k-points, spin-polarised): from 15 s (3 steps) to 21 s (4 steps) on 16 vCPUs (AMD EPYC), summing to 2.3 min."]}}